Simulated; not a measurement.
{"series": "On LaF₃(0001), a compound of Al hands one Cl to one La atom, and leaves with one of the surface's halogen atoms", "what_changes": "the ligands that stay", "about": "These values are gathered from the members' own records, and the series may have further members that aren't given here. A pair of members is compared in the methods that have both. The methods disagree on it if two put it in opposite orders, each by more than any stated margin, and it's otherwise too close to tell if one is within that margin. Signs are counted likewise. A percentage is null where the mean size is within the margin. Agreement between methods doesn't show that they're right.", "quantities": [{"quantity": "the barrier from the lowest earlier minimum on the surface to the saddle, in eV", "methods_and_checks": ["A model of a step in thermal atomic layer etching. Materials and reagents are varied systematically, so this pair needn't be a known or workable etch. A star marks what is bound to the surface. Each gas is the one written molecule, though some would condense or form dimers, as those of Al and Ga do strongly. Plane-wave PAW DFT on slabs in the DFT code, with no zero-point terms. A learned potential proposed the structures, r²SCAN+rVV10 converged them, and any other method is a single point on those. This sort missed our check against the temperatures at which chlorosilanes begin to exchange Cl for F on fluoride powders, which tests only an order. Over 14 cases, the path's highest point over the free reagent in r²SCAN+rVV10 put 16 of 22 like pairs (73%) in the measured order, where the mark was 75% and chance gives 50%. No other reagent or sort of surface was tested. Si(CH₃)₄, which doesn't react, lay above SiCl₄ on 5 of the 5 fluorides that have both values, where the mark was 5 of 6. No single step's measured barrier was found. RPBE has no dispersion term, so can put a state that dispersion binds, as it does a large adsorbed molecule, far too high. The methods' agreement is therefore also counted without it. A search with twice the effort and another seed led DFT to a highest saddle or a product over 0.1 eV lower in 8 of 28 repeated cases (by up to 1.19 eV), and to another sort of outcome in 3. On bare oxides alone, it found a lower one in 4 of 7. "], "members": [{"member": "AlCl(CH₃)₂", "note": "F* + AlCl(CH₃)₂ → Cl* + AlF(CH₃)₂. Al goes to a bridging F of the same La atom. The Al–F bond is already made at the path's start, and its forming may have a barrier. In r²SCAN+rVV10 this path's own products lie 1.0 eV above the saddle. Its own record lists a doubt. Its saddle is very loose, or another motion's. ", "r²SCAN+rVV10": 0.57, "HSE06-D3(BJ)": 0.57, "rev-vdW-DF2": 0.47, "RPBE": 0.45, "ωB97M-V": 0.48}, {"member": "AlCl₂(CH₃)", "note": "F* + AlCl₂(CH₃) → Cl* + AlFCl(CH₃). Al goes to a bridging F that isn't bonded to that La atom. The Al–F bond is already made at the path's start, and its forming may have a barrier. In r²SCAN+rVV10 this path's own products lie 1.0 eV above the saddle. In r²SCAN+rVV10 another proposed path, which wasn't followed, has a saddle 0.4 eV lower. Its own record lists a doubt.", "r²SCAN+rVV10": 0.85, "HSE06-D3(BJ)": 0.88, "rev-vdW-DF2": 0.86, "RPBE": 1.0, "ωB97M-V": 0.83}, {"member": "AlCl₃", "note": "F* + AlCl₃ → Cl* + AlFCl₂. Al goes to a bridging F that isn't bonded to that La atom. The Al–F bond is already made at the path's start, and its forming may have a barrier. In r²SCAN+rVV10 this path's own products lie 1.1 eV above the saddle. Its own record lists a doubt.", "r²SCAN+rVV10": 0.87, "HSE06-D3(BJ)": 0.88, "rev-vdW-DF2": 0.88, "RPBE": 1.02, "ωB97M-V": 0.85}], "agreement": {"margin": 0.03, "all methods but RPBE": {"on_each_member's_sign": {"agree": 3, "disagree": 0}, "on_each_pair's_order": {"agree": 2, "disagree": 0, "too_close_to_tell": 1}}, "all methods": {"on_each_member's_sign": {"agree": 3, "disagree": 0}, "on_each_pair's_order": {"agree": 2, "disagree": 0, "too_close_to_tell": 1}}, "HSE06-D3(BJ) against r²SCAN+rVV10": {"on_each_member's_sign": {"agree": 3, "disagree": 0}, "on_each_pair's_order": {"agree": 2, "disagree": 0, "too_close_to_tell": 1}, "mean_difference": 0.0133, "mean_absolute_difference_as_percent_of_the_mean_size": 1.7, "mean_absolute_difference_in_changes_between_members_as_percent_of_their_mean_size": 10.0}, "rev-vdW-DF2 against r²SCAN+rVV10": {"on_each_member's_sign": {"agree": 3, "disagree": 0}, "on_each_pair's_order": {"agree": 2, "disagree": 0, "too_close_to_tell": 1}, "mean_difference": -0.0267, "mean_absolute_difference_as_percent_of_the_mean_size": 5.2, "mean_absolute_difference_in_changes_between_members_as_percent_of_their_mean_size": 36.7}, "ωB97M-V against r²SCAN+rVV10": {"on_each_member's_sign": {"agree": 3, "disagree": 0}, "on_each_pair's_order": {"agree": 2, "disagree": 0, "too_close_to_tell": 1}, "mean_difference": -0.0433, "mean_absolute_difference_as_percent_of_the_mean_size": 5.7, "mean_absolute_difference_in_changes_between_members_as_percent_of_their_mean_size": 23.3}, "RPBE against r²SCAN+rVV10": {"on_each_member's_sign": {"agree": 3, "disagree": 0}, "on_each_pair's_order": {"agree": 2, "disagree": 0, "too_close_to_tell": 1}, "mean_difference": 0.06, "mean_absolute_difference_as_percent_of_the_mean_size": 18.3, "mean_absolute_difference_in_changes_between_members_as_percent_of_their_mean_size": 90.0}}}, {"quantity": "the largest rise on the whole way from the reactants to the products, any desorption included, in eV", "methods_and_checks": ["A model of a step in thermal atomic layer etching. Materials and reagents are varied systematically, so this pair needn't be a known or workable etch. A star marks what is bound to the surface. Each gas is the one written molecule, though some would condense or form dimers, as those of Al and Ga do strongly. Plane-wave PAW DFT on slabs in the DFT code, with no zero-point terms. A learned potential proposed the structures, r²SCAN+rVV10 converged them, and any other method is a single point on those. This sort missed our check against the temperatures at which chlorosilanes begin to exchange Cl for F on fluoride powders, which tests only an order. Over 14 cases, the path's highest point over the free reagent in r²SCAN+rVV10 put 16 of 22 like pairs (73%) in the measured order, where the mark was 75% and chance gives 50%. No other reagent or sort of surface was tested. Si(CH₃)₄, which doesn't react, lay above SiCl₄ on 5 of the 5 fluorides that have both values, where the mark was 5 of 6. No single step's measured barrier was found. RPBE has no dispersion term, so can put a state that dispersion binds, as it does a large adsorbed molecule, far too high. The methods' agreement is therefore also counted without it. A search with twice the effort and another seed led DFT to a highest saddle or a product over 0.1 eV lower in 8 of 28 repeated cases (by up to 1.19 eV), and to another sort of outcome in 3. On bare oxides alone, it found a lower one in 4 of 7. "], "members": [{"member": "AlCl(CH₃)₂", "note": "F* + AlCl(CH₃)₂ → Cl* + AlF(CH₃)₂. Al goes to a bridging F of the same La atom. The Al–F bond is already made at the path's start, and its forming may have a barrier. In r²SCAN+rVV10 this path's own products lie 1.0 eV above the saddle. Its own record lists a doubt. ", "r²SCAN+rVV10": 2.14, "HSE06-D3(BJ)": 2.15, "rev-vdW-DF2": 1.81, "RPBE": 0.9, "ωB97M-V": 2.11}, {"member": "AlCl₂(CH₃)", "note": "F* + AlCl₂(CH₃) → Cl* + AlFCl(CH₃). Al goes to a bridging F that isn't bonded to that La atom. The Al–F bond is already made at the path's start, and its forming may have a barrier. In r²SCAN+rVV10 this path's own products lie 1.0 eV above the saddle. In r²SCAN+rVV10 another proposed path, which wasn't followed, has a saddle 0.4 eV lower. Its own record lists a doubt.", "r²SCAN+rVV10": 2.4, "HSE06-D3(BJ)": 2.49, "rev-vdW-DF2": 2.1, "RPBE": 1.37, "ωB97M-V": 2.37}, {"member": "AlCl₃", "note": "F* + AlCl₃ → Cl* + AlFCl₂. Al goes to a bridging F that isn't bonded to that La atom. The Al–F bond is already made at the path's start, and its forming may have a barrier. In r²SCAN+rVV10 this path's own products lie 1.1 eV above the saddle. Its own record lists a doubt.", "r²SCAN+rVV10": 2.49, "HSE06-D3(BJ)": 2.6, "rev-vdW-DF2": 2.18, "RPBE": 1.48, "ωB97M-V": 2.46}], "agreement": {"margin": 0.03, "all methods but RPBE": {"on_each_member's_sign": {"agree": 3, "disagree": 0}, "on_each_pair's_order": {"agree": 3, "disagree": 0}}, "all methods": {"on_each_member's_sign": {"agree": 3, "disagree": 0}, "on_each_pair's_order": {"agree": 3, "disagree": 0}}, "HSE06-D3(BJ) against r²SCAN+rVV10": {"on_each_member's_sign": {"agree": 3, "disagree": 0}, "on_each_pair's_order": {"agree": 3, "disagree": 0}, "mean_difference": 0.07, "mean_absolute_difference_as_percent_of_the_mean_size": 3.0, "mean_absolute_difference_in_changes_between_members_as_percent_of_their_mean_size": 28.6}, "rev-vdW-DF2 against r²SCAN+rVV10": {"on_each_member's_sign": {"agree": 3, "disagree": 0}, "on_each_pair's_order": {"agree": 3, "disagree": 0}, "mean_difference": -0.313, "mean_absolute_difference_as_percent_of_the_mean_size": 13.4, "mean_absolute_difference_in_changes_between_members_as_percent_of_their_mean_size": 8.6}, "ωB97M-V against r²SCAN+rVV10": {"on_each_member's_sign": {"agree": 3, "disagree": 0}, "on_each_pair's_order": {"agree": 3, "disagree": 0}, "mean_difference": -0.03, "mean_absolute_difference_as_percent_of_the_mean_size": 1.3, "mean_absolute_difference_in_changes_between_members_as_percent_of_their_mean_size": 0.0}, "RPBE against r²SCAN+rVV10": {"on_each_member's_sign": {"agree": 3, "disagree": 0}, "on_each_pair's_order": {"agree": 3, "disagree": 0}, "mean_difference": -1.09, "mean_absolute_difference_as_percent_of_the_mean_size": 46.7, "mean_absolute_difference_in_changes_between_members_as_percent_of_their_mean_size": 65.7}}}, {"quantity": "the saddle's energy from the gas, in eV", "methods_and_checks": ["A model of a step in thermal atomic layer etching. Materials and reagents are varied systematically, so this pair needn't be a known or workable etch. A star marks what is bound to the surface. Each gas is the one written molecule, though some would condense or form dimers, as those of Al and Ga do strongly. Plane-wave PAW DFT on slabs in the DFT code, with no zero-point terms. A learned potential proposed the structures, r²SCAN+rVV10 converged them, and any other method is a single point on those. This sort missed our check against the temperatures at which chlorosilanes begin to exchange Cl for F on fluoride powders, which tests only an order. Over 14 cases, the path's highest point over the free reagent in r²SCAN+rVV10 put 16 of 22 like pairs (73%) in the measured order, where the mark was 75% and chance gives 50%. No other reagent or sort of surface was tested. Si(CH₃)₄, which doesn't react, lay above SiCl₄ on 5 of the 5 fluorides that have both values, where the mark was 5 of 6. No single step's measured barrier was found. RPBE has no dispersion term, so can put a state that dispersion binds, as it does a large adsorbed molecule, far too high. The methods' agreement is therefore also counted without it. A search with twice the effort and another seed led DFT to a highest saddle or a product over 0.1 eV lower in 8 of 28 repeated cases (by up to 1.19 eV), and to another sort of outcome in 3. On bare oxides alone, it found a lower one in 4 of 7. "], "members": [{"member": "AlCl(CH₃)₂", "note": "F* + AlCl(CH₃)₂ → Cl* + AlF(CH₃)₂. Al goes to a bridging F of the same La atom. The Al–F bond is already made at the path's start, and its forming may have a barrier. In r²SCAN+rVV10 this path's own products lie 1.0 eV above the saddle. Its own record lists a doubt. Its saddle is very loose, or another motion's. ", "r²SCAN+rVV10": -1.37, "HSE06-D3(BJ)": -1.43, "rev-vdW-DF2": -1.15, "RPBE": -0.2, "ωB97M-V": -1.44}, {"member": "AlCl₂(CH₃)", "note": "F* + AlCl₂(CH₃) → Cl* + AlFCl(CH₃). Al goes to a bridging F that isn't bonded to that La atom. The Al–F bond is already made at the path's start, and its forming may have a barrier. In r²SCAN+rVV10 this path's own products lie 1.0 eV above the saddle. In r²SCAN+rVV10 another proposed path, which wasn't followed, has a saddle 0.4 eV lower. Its own record lists a doubt.", "r²SCAN+rVV10": -1.38, "HSE06-D3(BJ)": -1.44, "rev-vdW-DF2": -1.05, "RPBE": 0.03, "ωB97M-V": -1.4}, {"member": "AlCl₃", "note": "F* + AlCl₃ → Cl* + AlFCl₂. Al goes to a bridging F that isn't bonded to that La atom. The Al–F bond is already made at the path's start, and its forming may have a barrier. In r²SCAN+rVV10 this path's own products lie 1.1 eV above the saddle. Its own record lists a doubt.", "r²SCAN+rVV10": -1.45, "HSE06-D3(BJ)": -1.54, "rev-vdW-DF2": -1.1, "RPBE": -0.03, "ωB97M-V": -1.46}], "agreement": {"margin": 0.03, "all methods but RPBE": {"on_each_member's_sign": {"agree": 3, "disagree": 0}, "on_each_pair's_order": {"agree": 1, "disagree": 1, "too_close_to_tell": 1}}, "all methods": {"on_each_member's_sign": {"agree": 1, "disagree": 0, "too_close_to_tell": 2}, "on_each_pair's_order": {"agree": 1, "disagree": 1, "too_close_to_tell": 1}}, "HSE06-D3(BJ) against r²SCAN+rVV10": {"on_each_member's_sign": {"agree": 3, "disagree": 0}, "on_each_pair's_order": {"agree": 2, "disagree": 0, "too_close_to_tell": 1}, "mean_difference": -0.07, "mean_absolute_difference_as_percent_of_the_mean_size": 5.0, "mean_absolute_difference_in_changes_between_members_as_percent_of_their_mean_size": 37.5}, "rev-vdW-DF2 against r²SCAN+rVV10": {"on_each_member's_sign": {"agree": 3, "disagree": 0}, "on_each_pair's_order": {"agree": 1, "disagree": 1, "too_close_to_tell": 1}, "mean_difference": 0.3, "mean_absolute_difference_as_percent_of_the_mean_size": 21.4, "mean_absolute_difference_in_changes_between_members_as_percent_of_their_mean_size": 162.5}, "ωB97M-V against r²SCAN+rVV10": {"on_each_member's_sign": {"agree": 3, "disagree": 0}, "on_each_pair's_order": {"agree": 1, "disagree": 0, "too_close_to_tell": 2}, "mean_difference": -0.0333, "mean_absolute_difference_as_percent_of_the_mean_size": 2.4, "mean_absolute_difference_in_changes_between_members_as_percent_of_their_mean_size": 75.0}, "RPBE against r²SCAN+rVV10": {"on_each_member's_sign": {"agree": 1, "disagree": 0, "too_close_to_tell": 2}, "on_each_pair's_order": {"agree": 1, "disagree": 1, "too_close_to_tell": 1}, "mean_difference": 1.33, "mean_absolute_difference_as_percent_of_the_mean_size": 95.2, "mean_absolute_difference_in_changes_between_members_as_percent_of_their_mean_size": 312.5}}}, {"quantity": "the adsorption energy, in eV", "methods_and_checks": ["A model of a step in thermal atomic layer etching. Materials and reagents are varied systematically, so this pair needn't be a known or workable etch. A star marks what is bound to the surface. Each gas is the one written molecule, though some would condense or form dimers, as those of Al and Ga do strongly. Plane-wave PAW DFT on slabs in the DFT code, with no zero-point terms. A learned potential proposed the structures, r²SCAN+rVV10 converged them, and any other method is a single point on those. This sort missed our check against the temperatures at which chlorosilanes begin to exchange Cl for F on fluoride powders, which tests only an order. Over 14 cases, the path's highest point over the free reagent in r²SCAN+rVV10 put 16 of 22 like pairs (73%) in the measured order, where the mark was 75% and chance gives 50%. No other reagent or sort of surface was tested. Si(CH₃)₄, which doesn't react, lay above SiCl₄ on 5 of the 5 fluorides that have both values, where the mark was 5 of 6. No single step's measured barrier was found. RPBE has no dispersion term, so can put a state that dispersion binds, as it does a large adsorbed molecule, far too high. The methods' agreement is therefore also counted without it. A search with twice the effort and another seed led DFT to a highest saddle or a product over 0.1 eV lower in 8 of 28 repeated cases (by up to 1.19 eV), and to another sort of outcome in 3. On bare oxides alone, it found a lower one in 4 of 7. "], "members": [{"member": "AlCl(CH₃)₂", "note": "F* + AlCl(CH₃)₂ → Cl* + AlF(CH₃)₂. The gas is bound as an adduct, by its Al to the surface's F. Its own record lists a doubt.", "r²SCAN+rVV10": -1.94, "HSE06-D3(BJ)": -2.01, "rev-vdW-DF2": -1.62, "RPBE": -0.64, "ωB97M-V": -1.92}, {"member": "AlCl₂(CH₃)", "note": "F* + AlCl₂(CH₃) → Cl* + AlFCl(CH₃). The gas is bound as an adduct, by its Al to the surface's F. Its own record lists a doubt.", "r²SCAN+rVV10": -2.23, "HSE06-D3(BJ)": -2.32, "rev-vdW-DF2": -1.91, "RPBE": -0.97, "ωB97M-V": -2.22}, {"member": "AlCl₃", "note": "F* + AlCl₃ → Cl* + AlFCl₂. The gas is bound as an adduct, by its Al to the surface's F. Its own record lists a doubt.", "r²SCAN+rVV10": -2.32, "HSE06-D3(BJ)": -2.42, "rev-vdW-DF2": -1.98, "RPBE": -1.06, "ωB97M-V": -2.31}], "agreement": {"margin": 0.03, "all methods but RPBE": {"on_each_member's_sign": {"agree": 3, "disagree": 0}, "on_each_pair's_order": {"agree": 3, "disagree": 0}}, "all methods": {"on_each_member's_sign": {"agree": 3, "disagree": 0}, "on_each_pair's_order": {"agree": 3, "disagree": 0}}, "HSE06-D3(BJ) against r²SCAN+rVV10": {"on_each_member's_sign": {"agree": 3, "disagree": 0}, "on_each_pair's_order": {"agree": 3, "disagree": 0}, "mean_difference": -0.0867, "mean_absolute_difference_as_percent_of_the_mean_size": 4.0, "mean_absolute_difference_in_changes_between_members_as_percent_of_their_mean_size": 7.9}, "rev-vdW-DF2 against r²SCAN+rVV10": {"on_each_member's_sign": {"agree": 3, "disagree": 0}, "on_each_pair's_order": {"agree": 3, "disagree": 0}, "mean_difference": 0.327, "mean_absolute_difference_as_percent_of_the_mean_size": 15.1, "mean_absolute_difference_in_changes_between_members_as_percent_of_their_mean_size": 5.3}, "ωB97M-V against r²SCAN+rVV10": {"on_each_member's_sign": {"agree": 3, "disagree": 0}, "on_each_pair's_order": {"agree": 3, "disagree": 0}, "mean_difference": 0.0133, "mean_absolute_difference_as_percent_of_the_mean_size": 0.6, "mean_absolute_difference_in_changes_between_members_as_percent_of_their_mean_size": 2.6}, "RPBE against r²SCAN+rVV10": {"on_each_member's_sign": {"agree": 3, "disagree": 0}, "on_each_pair's_order": {"agree": 3, "disagree": 0}, "mean_difference": 1.27, "mean_absolute_difference_as_percent_of_the_mean_size": 58.9, "mean_absolute_difference_in_changes_between_members_as_percent_of_their_mean_size": 10.5}}}, {"quantity": "the reaction energy, in eV", "methods_and_checks": ["A model of a step in thermal atomic layer etching. Materials and reagents are varied systematically, so this pair needn't be a known or workable etch. A star marks what is bound to the surface. Each gas is the one written molecule, though some would condense or form dimers, as those of Al and Ga do strongly. Plane-wave PAW DFT on slabs in the DFT code, with no zero-point terms. A learned potential proposed the structures, r²SCAN+rVV10 converged them, and any other method is a single point on those. This sort missed our check against the temperatures at which chlorosilanes begin to exchange Cl for F on fluoride powders, which tests only an order. Over 14 cases, the path's highest point over the free reagent in r²SCAN+rVV10 put 16 of 22 like pairs (73%) in the measured order, where the mark was 75% and chance gives 50%. No other reagent or sort of surface was tested. Si(CH₃)₄, which doesn't react, lay above SiCl₄ on 5 of the 5 fluorides that have both values, where the mark was 5 of 6. No single step's measured barrier was found. RPBE has no dispersion term, so can put a state that dispersion binds, as it does a large adsorbed molecule, far too high. The methods' agreement is therefore also counted without it. A search with twice the effort and another seed led DFT to a highest saddle or a product over 0.1 eV lower in 8 of 28 repeated cases (by up to 1.19 eV), and to another sort of outcome in 3. On bare oxides alone, it found a lower one in 4 of 7. "], "members": [{"member": "AlCl(CH₃)₂", "note": "F* + AlCl(CH₃)₂ → Cl* + AlF(CH₃)₂. Its own record lists a doubt.", "r²SCAN+rVV10": -0.37, "HSE06-D3(BJ)": -0.45, "rev-vdW-DF2": -0.35, "RPBE": -0.15, "ωB97M-V": -0.44}, {"member": "AlCl₂(CH₃)", "note": "F* + AlCl₂(CH₃) → Cl* + AlFCl(CH₃). The surface after is in the lowest form that was found with the ligand on that atom, and not the path's own. Its own record lists a doubt.", "r²SCAN+rVV10": -0.39, "rev-vdW-DF2": -0.36, "RPBE": -0.16, "HSE06-D3(BJ)": -0.47, "ωB97M-V": -0.46}, {"member": "AlCl₃", "note": "F* + AlCl₃ → Cl* + AlFCl₂. Its own record lists a doubt.", "r²SCAN+rVV10": -0.39, "HSE06-D3(BJ)": -0.45, "rev-vdW-DF2": -0.35, "RPBE": -0.15, "ωB97M-V": -0.45}], "agreement": {"margin": 0.03, "all methods but RPBE": {"on_each_member's_sign": {"agree": 3, "disagree": 0}, "on_each_pair's_order": {"agree": 0, "disagree": 0, "too_close_to_tell": 3}}, "all methods": {"on_each_member's_sign": {"agree": 3, "disagree": 0}, "on_each_pair's_order": {"agree": 0, "disagree": 0, "too_close_to_tell": 3}}, "HSE06-D3(BJ) against r²SCAN+rVV10": {"on_each_member's_sign": {"agree": 3, "disagree": 0}, "on_each_pair's_order": {"agree": 0, "disagree": 0, "too_close_to_tell": 3}, "mean_difference": -0.0733, "mean_absolute_difference_as_percent_of_the_mean_size": 19.1, "mean_absolute_difference_in_changes_between_members_as_percent_of_their_mean_size": null}, "rev-vdW-DF2 against r²SCAN+rVV10": {"on_each_member's_sign": {"agree": 3, "disagree": 0}, "on_each_pair's_order": {"agree": 0, "disagree": 0, "too_close_to_tell": 3}, "mean_difference": 0.03, "mean_absolute_difference_as_percent_of_the_mean_size": 7.8, "mean_absolute_difference_in_changes_between_members_as_percent_of_their_mean_size": null}, "ωB97M-V against r²SCAN+rVV10": {"on_each_member's_sign": {"agree": 3, "disagree": 0}, "on_each_pair's_order": {"agree": 0, "disagree": 0, "too_close_to_tell": 3}, "mean_difference": -0.0667, "mean_absolute_difference_as_percent_of_the_mean_size": 17.4, "mean_absolute_difference_in_changes_between_members_as_percent_of_their_mean_size": null}, "RPBE against r²SCAN+rVV10": {"on_each_member's_sign": {"agree": 3, "disagree": 0}, "on_each_pair's_order": {"agree": 0, "disagree": 0, "too_close_to_tell": 3}, "mean_difference": 0.23, "mean_absolute_difference_as_percent_of_the_mean_size": 60.0, "mean_absolute_difference_in_changes_between_members_as_percent_of_their_mean_size": null}}}]}